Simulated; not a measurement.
{"property": "core-level binding energies and their shifts (XPS)", "surface": "AlN(10-10), with one OH on each top Al and one H on each top N", "species": "What this step leaves on the surface.", "step": "First ligand exchange, on AlN(10-10), with one OH on each top Al and one H on each top N: InMe₃ binds at O–H and loses Me as CH₄", "equation": "O–H* + InMe₃ → O–InMe₂* + CH₄", "notation": "A star marks what is bound to the surface. Me is methyl.", "molecules": ["InMe₃, trimethylindium (TMIn)", "CH₄, methane"], "structure_from": "r²SCAN+rVV10 in our DFT code relaxed it, after a search with a learned potential. In that functional the step's energy is -1.86 eV, where a negative one is downhill. That doesn't show that the step occurs, and the product may have lower forms.", "series": ["Core levels after a step on several surfaces: InMe₃ binds at X–H and loses Me as CH₄, changing the surface", "Core levels after a step on AlN(10-10), with one OH on each top Al and one H on each top N: MMe₃ binds at O–H and loses Me as CH₄, changing the central atom M"], "slab": "The slab was cut from the bulk crystal, with 4 bilayers and the same ending on its back. That and the lowest 2 bilayers are held. The best arrangements from annealing with the learned potential PET-MAD-S were at most 0.01 eV lower in DFT. Here its cell has 48 Al, 48 N, 12 O, 29 H, In and 2 C in all, on 0.93 nm², which makes 1.08 of the added species per nm². The clean face is metastable, as a rearranged form of a slab of 132 atoms lies about 1.3 eV lower in r²SCAN+rVV10.", "definition": "A binding energy is the energy that takes one electron out of that atom's core shell, with the other electrons relaxed and the nuclei held, as in the main line of an X-ray photoelectron spectrum (XPS). It counts from the clean face's vacuum level, with the substrate's own lines held where they are on the clean face, as spectra are aligned in practice. A measured spectrum counts from the sample's Fermi level, and so lies several eV lower, so it's the distances between the lines here, the substrate's included, that compare with one. A shift is this line less the other, so that a positive one is a higher binding energy. Its initial-state part is the change in the depth of the shell's Kohn–Sham level without a hole, and its final-state part is the rest, which is negative where the hole is better screened. Satellites, multiplets and vibrations are left out.", "method": "Plane-wave PAW DFT in VASP 6.6.1, in r²SCAN, HSE06 and PBEsol, all on that one structure, with a cutoff of 450 eV, real-space projectors, Gaussian smearing of 0.05 eV, the Γ point, and the Coulomb kernel cut off across the vacuum. The PAW files are Al_GW, N_GW, O, H, In_d and C. Each energy is the difference of two self-consistent total energies, with and without the hole (ΔSCF). The hole is spherical and has no spin, and the rest of the core is frozen. The runs have no spin. The electron leaves the slab. Our own classical correction turns the thin slab, with a hole in every cell, into a thick solid with one hole. It treats the hole as a charge in a layered dielectric (after Komsa and Pasquarello, Phys. Rev. Lett. 110, 095505, 2013), whose permittivity is the slab's own answer to a field in r²SCAN. With a hole the bands' fillings are held, with few or no empty bands, so VASP's warnings of too few bands and of their order are expected. The energy is minimised until a step gains under 3 meV, or for at most 16 steps (twice, if those still gain over 30), in PBEsol from the ground state's orbitals, and then in each other functional from the last one's. That aims at the state which grows out of the ground state, though where the hole pulls an empty level down, electrons can drift into it. Charges are Bader's, from critic2, and count the hole's own. They're only a rough guide to a shift, since a hole makes its atom's basin swell, and the border between two atoms of one element moves easily. So a species' gain of Bader electrons overstates what the hole draws from the slab, most of all where its atom is bonded to the surface. A bond here is a distance within about 0.4 Å of the sum of two covalent radii.", "scale": "The calculation gives only differences, so each functional is made to match one measured line of each element, which no shift depends on: In 3d5/2 at 443.9 eV from the Fermi level in indium (as given by the X-Ray Data Booklet), with HSE06 made to match r²SCAN on InMe3 gas instead; C 1s at 290.84 eV in CH4 gas (as given by Wang and Chong, 2025); O 1s at 539.9 eV in H2O gas (as given by Ozaki et al., 2016); Al 2p3/2 at 72.7 eV from the Fermi level in aluminium (as given by Preobrajenski et al., 2021), with HSE06 made to match r²SCAN on AlCl3 gas instead; N 1s at 405.52 eV in NH3 gas (as given by Jana and Herbert, 2023). ", "known_errors": "Our lab check was on OH, water and small molecules on oxides, half of them on TiO₂. r²SCAN missed 14 measured shifts between two lines of one element in one sample by 0.30 eV on average, or 11% of their mean size (HSE06 by 0.31 eV and PBEsol by 0.29 eV), and by 1.1 at most, and had the right sign in 14 of the 14 of 0.2 eV or more. It missed 4 distances between lines of unlike elements by 0.34 eV on average, or 0.16% (HSE06 by 0.26 eV and PBEsol by 0.53 eV), and by 0.5 at most. That met our own marks. It had no case like this one, with such a species on this sort of substrate, so these values' errors may be larger. The scale of In and Al is set in a metallic crystal, and carries over to other materials less well. On such scales r²SCAN's binding energies of gases were off from measurements by -0.1 to +0.1 eV for Sn, -1.2 to -0.3 eV for Ti, -1.1 to -0.3 eV for Cr, +0.3 to +0.4 eV for Fe and +0.2 to +0.9 eV for Co (at most 0.3%), and no other element was tested. A distance between such a line and another element's has that error too, and shifts between like compounds should be surer. On the molecules by which we chose the PAW files, r²SCAN's shifts differed on average from those of all-electron PySCF, whose whole core relaxes, by 0.04 eV for In (2%; 3 molecules; 0.08 eV in the final-state part alone), 0.05 eV for C (1%; 10 molecules; 0.03 eV in the final-state part alone), 0.03 eV for O (2%; 8 molecules; 0.05 eV in the final-state part alone), 0.15 eV for Al (6%; 6 molecules; 0.09 eV in the final-state part alone) and 0.04 eV for N (1%; 8 molecules; 0.02 eV in the final-state part alone). In tests on a few insulators and semiconductors, a line moved by 0.03 eV on average and 0.16 at most with the holes twice as far apart, at the same coverage (21 holes, in PBEsol); by 0.03 eV on average and 0.10 at most with a thicker slab (9 holes, in PBEsol); by 0.01 eV on average and 0.08 at most with a finer k-mesh (15 holes, in PBEsol); by 0.03 eV on average and 0.13 at most with a cutoff of 600 eV and exact projectors (9 holes, in r²SCAN). Between our thin slabs of one compound, the distance of the substrate's own lines from each other varies by up to about 0.4 eV (0.7 in SrTiO₃). No shift of a surface species from a free molecule was checked against measurements, and such a one also has the error of the face's vacuum level. The lines are for this coverage, and include the field of the species in the other cells. In three PBEsol tests outside metals, a quarter of the coverage moved a line by 0.14 to 0.37 eV, or 14 to 27% of the species' change to the vacuum level. A line also depends on its structure: bonds 0.02 Å shorter moved one molecule's Hf 4f by 0.22 eV.", "substrate": {"about": "Its own lines are of a hole on one atom near the clean slab's middle, which is only 6 Å under its outermost atoms, moved by their initial-state shifts to the mean of that element's atoms there.", "binding_energy_eV": {"Al 2p3/2": {"r²SCAN": 78.35, "HSE06": 78.31, "PBEsol": 78.13}, "N 1s": {"r²SCAN": 401.78, "HSE06": 401.89, "PBEsol": 401.87}}, "electronic_permittivity_in_the_slab's_middle_in_r²SCAN": 4.1, "change_of_the_vacuum_level_from_the_clean_face's_in_r²SCAN_eV": -0.08}, "lines": [{"line": "In 3d5/2", "atom": "In1", "which_is": "In in C2H6In, bonded to 2 C, and to 2 O of the surface", "atoms_like_it_with_itself": 1, "bond_lengths_ang": {"C": [2.15, 2.16], "surface O": [2.07, 2.32]}, "height_over_the_clean_face's_outermost_heavy_atom_ang": 1.5, "binding_energy_eV": {"r²SCAN": 449.25, "HSE06": 449.27, "PBEsol": 449.18}, "shifts": [{"from": "free InMe3's In bonded to 3 C", "eV": {"r²SCAN": -1.24, "HSE06": -1.22, "PBEsol": -1.32}, "initial-state_part_in_r²SCAN_eV": -0.29, "final-state_part_in_r²SCAN_eV": -0.95}], "in_r²SCAN": {"bader_charge_without_and_with_the_hole_e": [1.43, 1.84], "species'_gain_of_bader_electrons_with_the_hole": 0.2, "correction_for_the_hole's_images_already_included_eV": 4.12}}, {"line": "C 1s", "atom": "C2", "which_is": "C in C2H6In, bonded to 3 H and In", "atoms_like_it_with_itself": 2, "bond_lengths_ang": {"H": [1.09, 1.09, 1.09], "In": [2.16]}, "height_over_the_clean_face's_outermost_heavy_atom_ang": 2.1, "binding_energy_eV": {"r²SCAN": 288.55, "HSE06": 288.61, "PBEsol": 288.6}, "shifts": [{"from": "free InMe3's C bonded to 3 H and In", "eV": {"r²SCAN": -0.8, "HSE06": -0.78, "PBEsol": -0.87}, "initial-state_part_in_r²SCAN_eV": 0.14, "final-state_part_in_r²SCAN_eV": -0.94}], "in_r²SCAN": {"bader_charge_without_and_with_the_hole_e": [-0.35, -1.2], "species'_gain_of_bader_electrons_with_the_hole": 0.13, "correction_for_the_hole's_images_already_included_eV": 4.22}}, {"line": "O 1s", "atom": "O3", "which_is": "surface O bonded to H and Al, and to In of the species", "atoms_like_it_with_itself": 1, "bond_lengths_ang": {"H": [0.98], "Al": [1.77], "species In": [2.32]}, "hydrogen_bonds": ["donated to O, 1.99 Å from the H"], "height_over_the_clean_face's_outermost_heavy_atom_ang": 0.0, "binding_energy_eV": {"r²SCAN": 536.98, "HSE06": 536.96, "PBEsol": 536.89}, "in_r²SCAN": {"bader_charge_without_and_with_the_hole_e": [-1.47, -0.89], "correction_for_the_hole's_images_already_included_eV": 3.84}}, {"line": "O 1s", "atom": "O4", "which_is": "surface O bonded to Al, and to In of the species", "atoms_like_it_with_itself": 1, "bond_lengths_ang": {"Al": [1.7], "species In": [2.07]}, "hydrogen_bonds": ["accepted from N, 2.14 Å from the H", "accepted from O, 2.25 Å from the H"], "height_over_the_clean_face's_outermost_heavy_atom_ang": 0.0, "binding_energy_eV": {"r²SCAN": 534.08, "HSE06": 534.03, "PBEsol": 534.19}, "in_r²SCAN": {"bader_charge_without_and_with_the_hole_e": [-1.5, -0.86], "correction_for_the_hole's_images_already_included_eV": 3.85}}], "agreement_of_the_functionals": {"shifts_whose_sign_they_agree_on": 2, "shifts_whose_sign_they_disagree_on": 0, "their_mean_span": "0.10 eV, or 10% of the shifts' mean size"}, "clean_face's_top_atoms'_binding_energies_in_r²SCAN_eV": ["O bonded to H and Al, 0.0 Å deep: 536.44"], "structure": {"about": "In Å, with z along the outward normal. The atoms with lines are numbered, and the rest of the species and the slab's nearest atoms follow.", "cell_ang": [[10.556, 0.0, 0.0], [-4.685, 8.773, 0.0], [0.0, 0.0, 26.0]], "atoms": ["In1 0.00 0.00 0.00", "C2 -0.98 1.82 0.61", "O3 -1.57 -0.86 -1.48", "O4 1.32 0.55 -1.50", "C 0.66 -1.90 0.75", "H 1.06 -2.50 -0.08", "H -0.16 -2.45 1.21", "H 1.46 -1.79 1.49", "H -0.25 2.63 0.60", "H -1.78 2.07 -0.10", "H -1.42 1.76 1.61", "H -2.35 -1.32 -1.12", "Al 0.99 1.08 -3.09", "Al -1.77 -0.36 -3.16", "H 2.23 -1.22 -2.28", "H 3.26 1.61 -1.08", "H -0.48 -2.77 -2.25", "H -2.84 1.66 -2.27", "H -1.65 4.67 -0.91", "O -3.76 3.53 -1.50", "O -4.07 -2.25 -1.50", "H -0.09 3.11 -2.26", "N 2.61 1.33 -4.06", "N -2.87 -1.60 -4.05", "N -2.66 1.30 -3.22", "N 2.42 -1.62 -3.21", "N -0.14 -0.14 -4.04", "N 0.08 2.76 -3.21", "H -4.48 3.18 -0.96", "N -0.32 -3.09 -3.21", "O 4.02 2.04 -1.50", "O -0.96 5.03 -1.49", "Al 3.49 -0.33 -4.06", "Al 0.76 -1.79 -4.06", "Al 3.70 2.54 -3.13"]}, "run_times": ["the ground state of a slab in VASP, in PBEsol and then r²SCAN and then HSE06, with its answer to a field (140 atoms): 1,416 s on 16 vCPUs (AMD EPYC).", "a core hole of a slab in VASP, in PBEsol and then r²SCAN and then HSE06, 4 runs (140 atoms): 352 to 537 s each on 16 vCPUs (AMD EPYC, Intel Xeon)."]}